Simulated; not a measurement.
{"formula": "MgIn2SnAs4", "space_group": "I-42m", "property": "point defect", "of": {"defect": "Zr on In's site"}, "method": {"name": "r²SCAN+rVV10 supercell at one k-point, searched from several starting structures in PBEsol, corrected for its size, and set against HSE06's band edges", "program": "VASP 6.6.1, with our DFT code for the band edges and the permittivity, and pydefect 0.10.1 for the correction", "known_error": "Twenty donors' levels were 0.15 eV from measured ones on average, but the seven deeper than 0.1 eV were 0.4 off and the worst 1.4; formation energies were 0.5 eV off for Schottky and Frenkel pairs, nearly all in halides, and a like calculation of neutral oxygen vacancies was 0.8 eV off."}, "notes": ["Charges from +1 to −3 were calculated, in a supercell of 48 atoms whose images lie 11.3 Å apart. There, at one mean-value k-point, away from Γ, VASP relaxed 22 defect structures with PBEsol, and then, with r²SCAN+rVV10, the best at each charge that the defect held. A relaxation stops, often at its first step in the second functional, once it is predicted to gain under 4 meV more in the first or 8 meV in the second, and that gain is counted. One that runs out of steps may have up to 50 meV left. The size correction (after Kumagai and Oba) uses a static permittivity of 13.5 to 13.7 by axis.", "Where Zr has a partly filled d or f shell, its levels are less sure, since r²SCAN misplaces such a shell.", "Only the nearest neighbours are listed, so longer bonds may be left out."], "caution": "Some of these results are doubtful; see the notes after them.", "structure": {"cell": {"a": 6.075, "c": 12.02}, "sites": [["Mg", "2a", 0, 0, 0], ["In", "4d", 0, 0.5, 0.25], ["Sn", "2b", 0, 0, 0.5], ["As", "8i", 0.2493, 0.2493, 0.1229]], "relaxed_in": "r²SCAN+rVV10", "starting_structure": "a calculated one, made by putting other elements into a structure from the Materials Project or the Crystallography Open Database and relaxing it with the learned potential PET-OMat"}, "values": {"host_band_gap_eV": 0.92, "stable_charges": [1, 0], "transition_levels": [{"charges": "+1/0", "above_valence_band_eV": 0.91, "below_conduction_band_eV": 0.01, "kind": "shallow donor"}], "formation_energy_with_fermi_level_at_valence_band_top_eV": {"+1": 1.01, "0": 1.92}, "formation_energy_with_fermi_level_in_mid_gap_eV": 1.47, "growth_for_these_energies": {"favours_the_defect": "most", "chemical_potentials_from_elements_at_0_K_eV": {"Zr": -2.52, "In": -0.49}, "in_equilibrium_with": ["elemental Sn", "solid InAs from the Materials Project", "solid Mg₃As₂ from the Materials Project", "solid ZrAs₂ from the Materials Project"]}}, "ground_state": {"method": "r²SCAN+rVV10", "program": "our DFT code", "energy_above_hull_meV_per_atom": 0, "magnetic_order": "none"}, "notes_on_the_results": {"notes": ["Aligned by the mean electrostatic potential, HSE06's valence-band top lies 0.16 eV below r²SCAN+rVV10's, and its conduction-band bottom 0.13 eV above r²SCAN+rVV10's, whose gap is 0.63 eV with the supercell's settings. These values leave out spin–orbit coupling, which narrows the ground state's gap by 0.10 eV. Unless it is said below, a deep level stays put while those edges move, so its depth changes by that edge's shift.", "The level (+1/0) is shallow: no deeper state of its electron was found by a search that began in PBEsol, and a hydrogen-like model with a calculated band mass of 0.077 free-electron masses binds it by under 0.01 eV.", "At a charge of +1, it has 4 As at 2.62 Å, where In had 4 As at 2.64 Å.", "With the Fermi level at the valence-band top, the formation energy is 3.76 eV at a charge of −1, 5.80 eV at −2 and 7.91 eV at −3. By these runs those charges are never stable, and in a larger cell the defect may not keep them.", "The remaining notes are on the crystal's structure and ground state.", "At its size, the gap in r²SCAN+rVV10 is typically 20 to 40% too narrow, by our tests, and can be under half the real one."]}, "run_times": {"this_property": ["Our DFT code, r²SCAN single point, 2 runs (8 atoms): 7 s (75 k-points) and 7 s (200 k-points) on 4 vCPUs.", "Our DFT code, r²SCAN single point with band energies, 3 runs (8 atoms): from 8 s (5×5×5 k-mesh, bands at 3 k-points) to 20 s (5×5×5 k-mesh, bands at 70 k-points) on 4 vCPUs, summing to 36 s.", "Our DFT code, HSE06 single point (8 atoms, 75 k-points): 20 s on 16 vCPUs (AMD EPYC).", "Our DFT code, r²SCAN DFPT Γ-point phonons, permittivity and Born charges with their ground state (8 atoms, 200 k-points, further k-points of its own for the field's response): 6 s on one H100 GPU.", "pydefect, finite-size charge corrections, 29 runs: 2 to 3 s each on 4 vCPUs (AMD EPYC), summing to 67 s.", "Its runs, timed or not, include those on the perfect crystal, and any on an element, but not those behind its hull of competing phases."]}}